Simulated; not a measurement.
{"conductor": "NiAl (CsCl type)", "boundary": "Σ3 (112)[1-10] symmetric tilt boundary", "disorientation_deg": 60.0, "guest": "O as an interstitial", "series": ["The resistance that guests add to the Σ3 (112)[1-10] symmetric tilt boundary of NiAl (CsCl type)", "The resistance that O adds to conductors' grain boundaries"], "method": "Landauer transmission at zero bias between two semi-infinite perfect crystals, from plane-wave PAW DFT in our DFT code, in r²SCAN, PBEsol and LAK (the meta-GGA of Lebeda, Aschebrock and Kümmel), all on one structure. The junction's potential comes from a slab of 87 atoms, with about 15 Å or more of each crystal, k-points that span 38 Å or more, a Gaussian smearing of 0.1 eV and no search for lower electronic states. The program then solved that slab again with Fermi–Dirac occupations at 300 K, on k-points that it chose for an error of 1% in the resistance (416 inequivalent ones in r²SCAN, where the table of runs counts the first run's). Each crystal's potential comes from a bulk run of its own. The plane waves fade out smoothly around 540 eV in r²SCAN, 510 eV in PBEsol and 570 eV in LAK. The conductance per area, G, is averaged over the electrons' energies at 300 K, with the atoms at rest, and is summed over 905 inequivalent k-points in r²SCAN, which the program refined. With G₁ and G₂ the perfect crystals' ballistic conductances, the specific resistance is 1/G − (1/G₁ + 1/G₂)/2, a formula that takes the arriving electrons' directions to be randomised. 1 fΩ m² is 10⁻¹⁵ Ω m². Those sizes and methods are of the cell with 4.98 guests per nm². The clean boundary has the same cutoffs, in its own repeat.", "structure_found_by": "The clean boundary is flat, ordered and at 0 K. 1,011 trials on interatomic potentials, ranked by the learned potential PET-MAD, proposed its forms, at the crystal's own composition. r²SCAN relaxed the best in a periodic bicrystal, whose boundaries are about 13 Å apart, and this is the lowest that ended soundly, or the simplest that ties with it. It was then set between two perfect crystals at r²SCAN's lattice, which were held at the offset of that bicrystal's grains, and r²SCAN relaxed the 20 Å between them again, in a slab with about 7 Å or more of each. At 1.24 guests per nm², a learned potential proposed the guest's sites, r²SCAN relaxed 8 of them, and the lowest sound one was taken. Each denser cell starts from that site in a smaller repeat, with no new search, so it needn't be the lowest form at its coverage, and whether it would form wasn't calculated. Every cell was relaxed as a bicrystal with guests at one of its two boundaries, whose grains could part and slide, and then between perfect crystals as the clean one was. The guests are an ordered array, and not a random one. The dilute guest had no moment over 0.1 μB, so no cell has spin.", "tests": "On 15 ordered grain boundaries in 11 conductors, 25 Å of each crystal in the slab changed the resistance by at most 0.5%. Relaxing a region about 10 Å thicker around each of those boundaries changed its resistance by at most 2%. As a second code, SIESTA with TBtrans repeated 200 of our smaller ordered boundaries in PBEsol, on the same structures and by the same formula. Of those, 95 had a guest, and 183 were drawn at random. It gave no result on 2 more. Our DFT code's whole resistance differed from SIESTA's by a median 1.3%, and by at most 20%. In seven null tests, in which the guest was the host's own atom in a shaken supercell, the resistance came within 1.5% of the clean boundary's, and our margin for a real change is twice that. Without the refined run, what the guests add in the main method moved by a median 0.2% of the clean boundary's resistance, and by at most 3%, in 51 cells of 19 cases. A null test at copper's coherent twin was then 3.6% off, so without that run the margin is 7% at a boundary that reflects under a tenth.", "lab_check": "We found no usable measurement of what a known amount of an impurity adds to a boundary's resistance. On elemental metals' clean boundaries this method missed its lab check, as in earlier studies, since real polycrystals resisted up to several times as much.", "the_dilute_site": {"about": "In r²SCAN, PBEsol and RPBE, on r²SCAN's structures, scaled to each method's lattice, at a fixed length and at 0 K. A negative energy favours the boundary over the guest's lowest such site in the bulk. In 20 tests, twice the area moved such an energy by about 0.04 eV on average (3 to 6% of the mean size), and by 0.2 eV at most. The lab check above isn't of these energies.", "sort": "an added atom", "distance_from_the_boundary's_plane_A": 0.0, "segregation_energy_eV": {"r²SCAN": -1.07, "PBEsol": -0.95, "RPBE": -0.97}}, "by_coverage": [{"guests_per_nm2": 1.24, "guests'_spacing_along_their_rows_and_between_those_A": [9.5, 8.5], "results": {"r²SCAN": {"specific_resistance_fOhm_m2": 0.419, "conductance_per_fOhm_m2": 0.7279, "perfect_crystal's_ballistic_conductance_per_fOhm_m2": 1.05, "percent_of_channels_reflected": 30.5, "program's_estimate_of_the_k_sum's_error_in_the_conductance_percent": 0.7}, "PBEsol": {"specific_resistance_fOhm_m2": 0.402, "conductance_per_fOhm_m2": 0.7386, "perfect_crystal's_ballistic_conductance_per_fOhm_m2": 1.05, "percent_of_channels_reflected": 29.7, "program's_estimate_of_the_k_sum's_error_in_the_conductance_percent": 0.8}, "LAK": {"specific_resistance_fOhm_m2": 0.441, "conductance_per_fOhm_m2": 0.7154, "perfect_crystal's_ballistic_conductance_per_fOhm_m2": 1.05, "percent_of_channels_reflected": 31.6, "program's_estimate_of_the_k_sum's_error_in_the_conductance_percent": 0.7}}, "clean_boundary's_specific_resistance_fOhm_m2": {"r²SCAN": 0.29, "PBEsol": 0.28, "LAK": 0.305}, "added_resistance_fOhm_m2": {"r²SCAN": 0.128, "PBEsol": 0.122, "LAK": 0.136}, "added_as_percent_of_the_clean": {"r²SCAN": 44, "PBEsol": 44, "LAK": 45}, "agreement": "All 3 methods with a value have it raise the resistance, by 44% to 45%.", "in_r²SCAN": {"guest's_neighbours_within_1.25_times_its_shortest_bonds_A": {"Al": [1.79, 1.79, 1.8], "Ni": [1.96]}, "widening_over_the_clean_boundary_A": 0.08, "grains'_slide_from_the_start_A": 0.0, "largest_change_in_a_distance_under_3.5_A_from_the_start_A": 0.02, "guest's_Bader_charge_e": -1.75}}, {"guests_per_nm2": 2.49, "guests'_spacing_along_their_rows_and_between_those_A": [6.4, 6.3], "results": {"r²SCAN": {"specific_resistance_fOhm_m2": 0.554, "conductance_per_fOhm_m2": 0.6622, "perfect_crystal's_ballistic_conductance_per_fOhm_m2": 1.05, "percent_of_channels_reflected": 36.7, "program's_estimate_of_the_k_sum's_error_in_the_conductance_percent": 0.7}, "PBEsol": {"specific_resistance_fOhm_m2": 0.528, "conductance_per_fOhm_m2": 0.6754, "perfect_crystal's_ballistic_conductance_per_fOhm_m2": 1.05, "percent_of_channels_reflected": 35.7, "program's_estimate_of_the_k_sum's_error_in_the_conductance_percent": 0.6}, "LAK": {"specific_resistance_fOhm_m2": 0.583, "conductance_per_fOhm_m2": 0.6494, "perfect_crystal's_ballistic_conductance_per_fOhm_m2": 1.04, "percent_of_channels_reflected": 37.8, "program's_estimate_of_the_k_sum's_error_in_the_conductance_percent": 0.7}}, "clean_boundary's_specific_resistance_fOhm_m2": {"r²SCAN": 0.29, "PBEsol": 0.28, "LAK": 0.305}, "added_resistance_fOhm_m2": {"r²SCAN": 0.264, "PBEsol": 0.248, "LAK": 0.277}, "added_as_percent_of_the_clean": {"r²SCAN": 91, "PBEsol": 88, "LAK": 91}, "agreement": "All 3 methods with a value have it raise the resistance, by 88% to 91%.", "in_r²SCAN": {"guest's_neighbours_within_1.25_times_its_shortest_bonds_A": {"Al": [1.79, 1.79, 1.8], "Ni": [1.96]}, "widening_over_the_clean_boundary_A": 0.17, "grains'_slide_from_the_start_A": 0.0, "largest_change_in_a_distance_under_3.5_A_from_the_start_A": 0.13, "guest's_Bader_charge_e": -1.75}}, {"guests_per_nm2": 4.98, "guests'_spacing_along_their_rows_and_between_those_A": [4.0, 5.0], "results": {"r²SCAN": {"specific_resistance_fOhm_m2": 0.9, "conductance_per_fOhm_m2": 0.5387, "perfect_crystal's_ballistic_conductance_per_fOhm_m2": 1.05, "percent_of_channels_reflected": 48.5, "program's_estimate_of_the_k_sum's_error_in_the_conductance_percent": 0.6}, "PBEsol": {"specific_resistance_fOhm_m2": 0.869, "conductance_per_fOhm_m2": 0.5489, "perfect_crystal's_ballistic_conductance_per_fOhm_m2": 1.05, "percent_of_channels_reflected": 47.7, "program's_estimate_of_the_k_sum's_error_in_the_conductance_percent": 0.6}, "LAK": {"specific_resistance_fOhm_m2": 0.93, "conductance_per_fOhm_m2": 0.5296, "perfect_crystal's_ballistic_conductance_per_fOhm_m2": 1.04, "percent_of_channels_reflected": 49.3, "program's_estimate_of_the_k_sum's_error_in_the_conductance_percent": 0.6}}, "clean_boundary's_specific_resistance_fOhm_m2": {"r²SCAN": 0.29, "PBEsol": 0.28, "LAK": 0.305}, "added_resistance_fOhm_m2": {"r²SCAN": 0.61, "PBEsol": 0.588, "LAK": 0.625}, "added_as_percent_of_the_clean": {"r²SCAN": 210, "PBEsol": 210, "LAK": 205}, "agreement": "All 3 methods with a value have it raise the resistance, by 205% to 210%.", "in_r²SCAN": {"guest's_neighbours_within_1.25_times_its_shortest_bonds_A": {"Al": [1.78, 1.81, 1.81], "Ni": [1.92]}, "widening_over_the_clean_boundary_A": 0.38, "grains'_slide_from_the_start_A": 0.01, "largest_change_in_a_distance_under_3.5_A_from_the_start_A": 0.24, "guest's_Bader_charge_e": -1.74}}], "the_boundary": {"about": "In r²SCAN, for the clean boundary in the periodic bicrystal. A bond joins unlike atoms within 3.1 Å. An atom is disturbed if its neighbours lie, as a root mean square, over a tenth of the shortest bond from their places in either grain.", "lattice_constants_A": [2.864, 2.864, 2.864], "energy_J_m2": 0.427, "excess_volume_A3_per_A2": 0.12, "repeat's_area_A2": 20.1, "the_boundary's_plane_is": "a mirror", "disturbed_atoms_per_nm2": 29.9, "net_bonds_missing_per_nm2": 10.0, "shortest_distances_A": {"bicrystal": {"Al–Al": 2.61, "Al–Ni": 2.43, "Ni–Ni": 2.52}, "bulk": {"Al–Al": 2.86, "Al–Ni": 2.48, "Ni–Ni": 2.86}}}, "structure_at_4.98_guests_per_nm2": {"guest's_place_among_the_atoms_between_counted_from_0": 16, "repeat_in_the_plane_A": [[4.05, 0.0, 0.0], [0.0, 4.9602, 0.0]], "lower_crystal": {"fills_the_heights_below_A": 2.983, "vectors_A": [[4.05, 0.0, 0.0], [0.0, 4.9602, 0.0], [-2.025, 1.6534, 1.1691]], "atoms_A": [["Ni", 1.009, 3.326, 3.568], ["Al", 1.009, 4.152, 5.906]]}, "atoms_between_A": [["Al", 1.009, 0.844, 3.569], ["Ni", 1.009, 3.322, 3.571], ["Al", 3.034, 2.498, 4.741], ["Ni", 3.033, 0.02, 4.73], ["Al", 1.008, 4.143, 5.907], ["Ni", 1.01, 1.66, 5.914], ["Al", 3.032, 0.836, 7.076], ["Ni", 3.035, 3.312, 7.082], ["Al", 1.006, 2.493, 8.242], ["Ni", 1.004, 0.021, 8.24], ["Al", 3.034, 4.161, 9.417], ["Ni", 3.024, 1.668, 9.429], ["Ni", 1.007, 3.353, 10.517], ["Al", 1.048, 0.815, 10.635], ["Al", 3.118, 2.418, 11.692], ["Ni", 3.121, 4.938, 11.745], ["O", 2.116, 2.721, 13.163], ["Al", 0.937, 4.059, 13.164], ["Ni", 0.788, 1.341, 13.163], ["Ni", 3.119, 4.939, 14.581], ["Al", 3.117, 2.418, 14.634], ["Al", 1.047, 0.816, 15.692], ["Ni", 1.006, 3.353, 15.809], ["Ni", 3.022, 1.668, 16.897], ["Al", 3.032, 4.161, 16.91], ["Ni", 1.002, 0.021, 18.086], ["Al", 1.004, 2.494, 18.084], ["Ni", 3.033, 3.312, 19.244], ["Al", 3.029, 0.837, 19.25], ["Al", 1.006, 4.143, 20.42], ["Ni", 1.007, 1.66, 20.413], ["Al", 3.031, 2.498, 21.585], ["Ni", 3.03, 0.021, 21.596], ["Al", 1.006, 0.844, 22.757], ["Ni", 1.005, 3.322, 22.755]], "upper_crystal": {"fills_the_heights_above_A": 23.343, "vectors_A": [[-4.05, 0.0, 0.0], [0.0, -4.9602, 0.0], [2.025, -1.6534, 1.1691]], "atoms_A": [["Ni", 1.006, 4.979, 18.082], ["Al", 1.006, 4.152, 20.42]]}}, "run_times": ["r²SCAN relaxation between two leads, in our DFT code, 4 runs (58 to 233 atoms): 10 to 25 s each on one H200.", "r²SCAN relaxation of a bicrystal and its third vector, in our DFT code, 3 runs (89 to 177 atoms): 11 to 15 s each on one H200.", "r²SCAN transmission in our DFT code, 4 runs (86 to 345 atoms): 119 to 4,954 s each on one H200.", "PBEsol transmission in our DFT code, 4 runs (86 to 345 atoms): 87 to 2,781 s each on one H200.", "LAK transmission in our DFT code, 4 runs (86 to 345 atoms): 92 to 5,944 s each on one H200.", "r²SCAN relaxation of a bicrystal and its third vector, in our DFT code (88 atoms): 9 s on one H100.", "r²SCAN relaxation of a bicrystal and its third vector, in our DFT code, 2 runs (44 to 45 atoms): 28 to 75 s each on 16 vCPUs (AMD EPYC, Intel Xeon)."]}